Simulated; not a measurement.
{"formula": "K2NpGeS4", "space_group": "P2/m", "property": "refractive index and optical absorption", "method": {"name": "r²SCAN+rVV10 by independent particles, moved to HSE06's gap, without excitons, local fields, phonons or spin–orbit coupling", "program": "dft", "known_error": "We have no test on magnets, and in our tests on 54 other crystals with direct gaps over 1.2 eV, it missed the refractive index measured below the gap by 3% on average."}, "notes": ["In a magnet one shift for all transitions is crude, and those within an ion's own shell, which colour many such crystals, are missing. With Np, spin–orbit coupling could lower the edge by anything from almost nothing to about 1.2 eV, and no value from this spectrum is corrected for that. If p, d or f levels of Np form a band edge, spin–orbit coupling mixes them, which can brighten a weak or forbidden transition, though not one that parity forbids, and can shrink the spread between polarisations. r²SCAN+rVV10 misplaces the f levels of Np, so the transitions from or to them are unreliable.", "Spin–orbit coupling, which is left out, splits a partly filled f shell, and may change the gap and this spectrum markedly.", "The onsets share the error of HSE06's gap. We have no test on such magnets, and in our tests on four magnetic dioxides of actinides HSE06 missed the measured gap by 0.3 eV on average.", "The remaining notes are on the crystal's structure and ground state.", "A partly filled 5f shell has several states in r²SCAN, and a calculation can end in one that is up to 0.1 eV per atom above the lowest, with another gap and another ranking of the magnetic orders.", "The ground state's moments on neptunium are the spins alone, without the orbital moments that spin–orbit coupling brings. The real moments on neptunium, and their order, may be quite different, or they may vanish.", "r²SCAN puts the filled 5f levels of neptunium too high and the empty ones too low, so the real gap may be much wider than r²SCAN's.", "r²SCAN+rVV10 can choose the wrong magnetic order, or give one to a crystal that really has none."], "structure": {"cell": {"a": 6.985, "b": 4.039, "c": 7.499, "beta": 107.51}, "sites": [["K", "1a", 0, 0, 0], ["K", "1e", 0.5, 0.5, 0], ["Np", "1f", 0, 0.5, 0.5], ["Ge", "1g", 0.5, 0, 0.5], ["S", "2m", 0.2316, 0, 0.7012], ["S", "2n", 0.2585, 0.5, 0.3025]], "relaxed_in": "r²SCAN+rVV10", "starting_structure": "a calculated one from the Alexandria database"}, "values": {"refractive_index_at_long_wavelengths": 2.5, "electronic_permittivity": 6.25, "refractive_index_at_589_nm": 2.66, "refractive_index_at_589_nm_by_polarisation": {"nearly perpendicular to the ab plane": 2.39, "along b": 2.64, "at 5° from a": 2.91}, "birefringence_at_long_wavelengths": 0.361, "birefringence_at_589_nm": 0.521, "abbe_number": null, "onset_of_direct_absorption_at_1_per_μm_eV": 1.76, "onset_above_band_gap_eV": 0.07, "onset_of_direct_absorption_at_10_per_μm_eV": 3.55, "direct_absorption_at_589_nm_per_μm": 4.1, "efficiency_of_an_ideal_solar_cell_0.5_μm_thick_by_direct_absorption_percent": 26.0}, "ground_state": {"method": "r²SCAN+rVV10", "program": "dft", "energy_above_hull_meV_per_atom": 84, "magnetic_order": "antiferromagnetic"}, "notes_on_the_results": {"notes": ["Every transition is moved up by 0.73 eV, which makes the least direct gap 1.74 eV, as in HSE06. The band gap in HSE06 is 1.68 eV, and without phonons nothing is absorbed between the two.", "The transition across r²SCAN+rVV10's least direct gap is forbidden or nearly so: its Kane energy 2|p|²/m is under 0.01 eV. The first transition at that point whose mean Kane energy is 1 eV or more lies 2.23 eV higher.", "Some polarisation reaches 1 per μm at 1.74 eV, and at 2.69 eV all of them do, a spread of 0.95 eV. The first polarisation lies along b and the last perpendicular to the ab plane, 90° apart.", "Up to 9 eV, the mean ε₂, smoothed by 0.1 eV, has 5 peaks, of which the lowest in energy and the most prominent are 1.2 at 1.9 eV, 9.3 at 4.4 eV, 9.1 at 5.3 eV and 8.5 at 6.2 eV.", "Light of 589 nm lies above the direct gap, so the index there is the real part of a complex one, which we haven't tested and which can change fast with the wavelength. The mean index doesn't rise from 656 nm to 486, where it is 2.70 and 2.63, so it has no Abbe number.", "Sunlight (AM1.5G) offers 23.0 mA/cm² above the band gap of 1.68 eV, of which a film 500 nm thick on a mirror, with no reflection at its front, absorbs 20.4 by direct transitions. With only the radiative loss of a perfect absorber with that gap, a film's efficiency would be 26.0%."]}, "run_times": {"this_property": ["HSE06 single point with band energies, 2 runs (16 atoms, 18 k-points, bands at 9 k-points, spin-polarised): 7.9 to 10 min each on 16 vCPUs (Intel Xeon).", "PBEsol+U single point, 2 runs (16 atoms, 8 k-points, spin-polarised): 15 to 38 s each on 4 vCPUs (Intel Xeon).", "PBEsol+U search for the lowest filling of the orbitals (16 atoms, 8 k-points, spin-polarised, light settings): 2.1 min on 4 vCPUs (Intel Xeon).", "r²SCAN+rVV10 single point with independent-particle optics, 2 runs (16 atoms, 100 k-points, spin-polarised): 90 s (1 k-point for the optics, 49 empty bands) and 26 min (98 empty bands, k·p interpolation between the k-points) on 16 vCPUs (Intel Xeon).", "Together these used 12 vCPU-hours."]}}